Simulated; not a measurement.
{"material": "CuPd(110) on YOF(0001) (rhombohedral oxyfluoride structure)", "family": "metal films on oxides and halides", "design": {"metal": "CuPd(110)", "substrate": "YOF(0001)"}, "interface": "CuPd(110) on YOF(0001) (rhombohedral oxyfluoride structure)", "metal_structure": "caesium chloride", "model": "A clean film on a clean face, at 0 K. It is strained to a common cell with at least six of its atoms to a layer, and never to a smaller one or a multiple of that, even where the two lattices match, so it usually meets the face at many different sites. The work of adhesion is the work to part them, or twice the metal's surface energy if that is less. The contact angle follows from it by the Young–Dupré equation.", "method": "r²SCAN+rVV10 with PAW at 450 eV, in the DFT code. The learned potential PET-MAD searched for the face's reconstruction and the film's placing, and DFT relaxed the lowest that it found, with the ceramic's lower half held and the film's outer layers rigid. There is no dipole correction. Each material's crystal and surface energy, and an insulator's band edges, were calculated once beforehand, and aren't among this design's timed runs.", "check_against_measurements": {"summary": "The work of adhesion was compared with published wetting, mostly read at second hand (Harding 1970, Ogino 1973, Li 1992, Gladkikh 2015, and others). Nearly all is of liquid drops, whose works were divided by 0.78, the median ratio of the liquids' measured tensions to the calculated surface energies. On 46 pairs, changes were 0.73 J/m² off, against 0.84 for predicting none, but changes of substrate alone were no better than predicting none, and Fe, Co and Ni on silica came out about 1 J/m² too low. So the least change is supported only for a change of metal. A single contact angle, fitted to all pairs, does better, at 0.60. Pairs that reacted in the laboratory were left out, though some are allowed here, such as Ti on MgO. The angle was not scored, and the height and the barrier are unchecked. Three pairs that were found later, on Y₂O₃ and BaTiO₃, were missed by 0.4 to 0.6 J/m², and leave those figures nearly as they are. Only 16 of the listed crystals were compared, so the rest are unchecked, as are films of Sb, Bi and compounds.", "properties": {"work of adhesion": {"bar": "missed, with an error in a change of 0.73 J/m² where at most 0.45 was allowed, and 73% of signs right where 80% were needed", "least_change_taken_as_resolved": "0.8 J/m²"}}, "failed": {"a work of adhesion's change between two substrates": "an error in a change of 0.68 J/m², against a bar of 0.45 and 0.60 for predicting no change"}}, "warnings": ["The film is perfectly ordered, and none of its elements is let gather at a face. Its contact angle is only formal."], "work_of_adhesion_J_per_m2": 0.57, "work_to_part_J_per_m2": 0.57, "work_to_part_before_sides_relax_J_per_m2": 0.59, "work_to_part_by_PET_MAD_J_per_m2": 0.32, "given_back_as_sides_relax_J_per_m2": {"film": 0.01, "ceramic": 0.01}, "contact_angle_degrees": 135, "metal_surface_energy_J_per_m2": 1.95, "ceramic_surface_energy_mean_of_both_faces_J_per_m2": 0.68, "first_layer_above_highest_ceramic_atom_angstrom": 2.38, "first_layer_to_nearest_ceramic_atom": {"Cu–F": {"least_angstrom": 2.36, "mean_angstrom": 2.79, "film_atoms": 8, "film_atoms_near_the_least": 3, "near_means_within_angstrom": 0.35}, "Cu–Y": {"least_angstrom": 3.53, "mean_angstrom": 3.72, "film_atoms": 8, "film_atoms_near_the_least": 7, "near_means_within_angstrom": 0.35}, "Cu–O": {"least_angstrom": 4.05, "mean_angstrom": 4.25, "film_atoms": 8, "film_atoms_near_the_least": 7, "near_means_within_angstrom": 0.35}, "Pd–F": {"least_angstrom": 2.47, "mean_angstrom": 2.81, "film_atoms": 8, "film_atoms_near_the_least": 4, "near_means_within_angstrom": 0.35}, "Pd–Y": {"least_angstrom": 3.5, "mean_angstrom": 3.71, "film_atoms": 8, "film_atoms_near_the_least": 7, "near_means_within_angstrom": 0.35}, "Pd–O": {"least_angstrom": 4.06, "mean_angstrom": 4.25, "film_atoms": 8, "film_atoms_near_the_least": 7, "near_means_within_angstrom": 0.35}}, "in_the_top_angstrom_of_a_cell_of_the_bare_face": "1 F", "area_angstrom2": 99.3, "film_principal_strains": [0.0265, -0.0279], "angle_as_laid_between_film_shortest_in_plane_bond_and_face_shortest_repeat_degrees": 8.9, "k_mesh": [3, 3, 1], "electron_barrier_with_HSE06_edges_eV": 3.54, "ceramic_HSE06_gap_on_its_mesh_eV": 6.66, "barrier_range_over_the_middle_atoms_eV": 0.09, "barrier_definition": "The bulk's HSE06 conduction edge, lined up on the electrostatic potential at the slab's middle atoms, less the slab's r²SCAN+rVV10 Fermi level. The range is the span of those atoms' line-ups. That span is between single sites of a thin, relaxed slab, and isn't the mean's error. In 173 test designs the innermost atoms alone moved the mean by at most about 0.25 eV.", "bulk_HSE06_and_r2SCAN_edges_seconds_on_16_CPUs": 13, "crystals": ["YOF is indexed in R-3m, with a = 3.786 Å, c = 18.834 Å, as DFT relaxed it. It started from the Crystallography Open Database's entry 2106385, which PET-MAD relaxed first.", "CuPd is indexed in Pm-3m, with a = 2.966 Å, as DFT relaxed it. It started from the Crystallography Open Database's entry 9008813, which PET-MAD relaxed first."], "structure_relaxed_by_PET_MAD": {"cell_angstrom": [[7.572, 6.558, 0.0], [-7.572, 6.558, 0.0], [0.0, 0.0, 30.942]], "elements": ["F", "F", "F", "F", "F", "F", "F", "F", "Y", "Y", "Y", "Y", "Y", "Y", "Y", "Y", "O", "O", "O", "O", "O", "O", "O", "O", "O", "O", "O", "O", "O", "O", "O", "O", "Y", "Y", "Y", "Y", "Y", "Y", "Y", "Y", "F", "F", "F", "F", "F", "F", "F", "F", "F", "F", "F", "F", "F", "F", "F", "F", "Y", "Y", "Y", "Y", "Y", "Y", "Y", "Y", "O", "O", "O", "O", "O", "O", "O", "O", "O", "O", "O", "O", "O", "O", "O", "O", "Y", "Y", "Y", "Y", "Y", "Y", "Y", "Y", "F", "F", "F", "F", "F", "F", "F", "F", "Pd", "Pd", "Pd", "Pd", "Pd", "Pd", "Pd", "Pd", "Cu", "Cu", "Cu", "Cu", "Cu", "Cu", "Cu", "Cu", "Pd", "Pd", "Pd", "Pd", "Pd", "Pd", "Pd", "Pd", "Cu", "Cu", "Cu", "Cu", "Cu", "Cu", "Cu", "Cu", "Pd", "Pd", "Pd", "Pd", "Pd", "Pd", "Pd", "Pd", "Cu", "Cu", "Cu", "Cu", "Cu", "Cu", "Cu", "Cu", "Pd", "Pd", "Pd", "Pd", "Pd", "Pd", "Pd", "Pd", "Cu", "Cu", "Cu", "Cu", "Cu", "Cu", "Cu", "Cu"], "positions_angstrom": [[-3.787, 6.556, 5.5], [-1.894, 9.835, 5.5], [-1.894, 3.278, 5.5], [-0.001, 6.556, 5.5], [1.892, 9.835, 5.5], [-0.001, 13.114, 5.5], [1.892, 3.278, 5.5], [3.785, 6.556, 5.5], [-1.894, 7.649, 6.562], [-0.0, 10.928, 6.562], [-0.0, 4.37, 6.562], [1.892, 7.649, 6.562], [-3.786, 4.37, 6.562], [-5.68, 7.649, 6.562], [3.786, 4.37, 6.562], [5.678, 7.649, 6.562], [-0.001, 8.742, 7.126], [-5.68, 5.464, 7.126], [1.892, 5.464, 7.126], [3.785, 8.742, 7.126], [-1.894, 5.464, 7.126], [-3.787, 8.742, 7.126], [5.678, 5.464, 7.126], [-0.001, 2.185, 7.126], [-1.893, 7.65, 8.813], [-0.0, 10.928, 8.813], [-0.0, 4.371, 8.813], [1.893, 7.65, 8.813], [-3.786, 4.371, 8.813], [-5.679, 7.65, 8.813], [3.786, 4.371, 8.813], [5.679, 7.65, 8.813], [-0.0, 8.743, 9.375], [-5.679, 5.464, 9.375], [1.893, 5.464, 9.375], [3.786, 8.743, 9.375], [-1.893, 5.464, 9.375], [-3.786, 8.743, 9.375], [5.679, 5.464, 9.375], [-0.0, 2.185, 9.375], [-3.786, 6.558, 10.426], [-1.893, 9.836, 10.426], [-1.893, 3.279, 10.426], [-0.0, 6.558, 10.426], [1.893, 9.836, 10.426], [0.0, 0.0, 10.426], [1.893, 3.279, 10.426], [3.786, 6.558, 10.426], [-0.001, 8.744, 11.834], [-5.679, 5.464, 11.832], [1.894, 5.465, 11.833], [3.785, 8.743, 11.838], [-1.89, 5.465, 11.835], [-3.783, 8.743, 11.836], [5.68, 5.467, 11.834], [0.001, 2.186, 11.833], [-3.785, 6.56, 12.869], [-1.891, 9.836, 12.866], [-1.891, 3.282, 12.865], [-0.002, 6.554, 12.87], [1.892, 9.835, 12.863], [0.001, 13.114, 12.865], [1.896, 3.276, 12.864], [3.784, 6.559, 12.867], [-1.89, 7.648, 13.449], [0.001, 10.93, 13.443], [0.006, 4.368, 13.445], [1.885, 7.646, 13.447], [-3.786, 4.377, 13.44], [-5.68, 7.644, 13.444], [3.788, 4.375, 13.441], [5.682, 7.652, 13.446], [-3.785, 6.568, 15.157], [-1.888, 9.836, 15.142], [-1.891, 3.286, 15.142], [-0.007, 6.544, 15.162], [1.894, 9.832, 15.136], [0.002, 13.111, 15.153], [1.904, 3.265, 15.14], [3.785, 6.569, 15.148], [-1.89, 7.656, 15.708], [0.004, 10.924, 15.697], [0.009, 4.357, 15.7], [1.888, 7.65, 15.699], [-3.791, 4.373, 15.69], [-5.683, 7.646, 15.703], [3.787, 4.375, 15.692], [5.683, 7.658, 15.693], [0.015, 8.743, 16.768], [-5.68, 5.44, 16.792], [1.905, 5.424, 16.77], [3.797, 8.768, 16.773], [-1.937, 5.451, 16.829], [-3.76, 8.771, 16.813], [5.662, 5.466, 16.77], [0.004, 2.196, 16.762], [-2.514, 11.893, 19.111], [4.104, 9.419, 19.115], [1.251, 8.605, 19.146], [0.315, 12.718, 19.16], [-0.613, 16.794, 19.171], [3.161, 13.526, 19.164], [2.21, 17.628, 19.124], [6.008, 14.34, 19.197], [-0.623, 10.256, 19.168], [-1.585, 14.347, 19.186], [-4.42, 13.525, 19.177], [2.199, 11.065, 19.079], [1.268, 15.159, 19.129], [5.062, 11.884, 19.016], [4.12, 15.984, 19.041], [7.901, 12.705, 19.153], [-2.073, 9.833, 21.222], [-2.993, 13.923, 21.262], [1.73, 6.568, 21.256], [0.812, 10.668, 21.238], [-0.139, 14.753, 21.248], [3.651, 11.466, 21.177], [2.7, 15.6, 21.2], [6.45, 12.272, 21.212], [-1.104, 12.282, 21.226], [5.507, 9.806, 21.221], [2.691, 9.015, 21.211], [1.76, 13.121, 21.24], [0.805, 17.227, 21.234], [4.57, 13.929, 21.248], [-3.935, 11.494, 21.2], [-0.153, 8.213, 21.251], [-2.517, 11.884, 23.345], [4.108, 9.425, 23.345], [1.269, 8.606, 23.345], [0.322, 12.704, 23.345], [-0.624, 16.803, 23.345], [3.162, 13.524, 23.345], [2.215, 17.622, 23.345], [6.001, 14.344, 23.345], [-0.624, 10.245, 23.345], [-1.571, 14.344, 23.345], [-4.41, 13.524, 23.345], [2.215, 11.065, 23.345], [1.268, 15.163, 23.345], [5.054, 11.884, 23.345], [4.108, 15.983, 23.345], [7.894, 12.704, 23.345], [-2.044, 9.835, 25.442], [-2.991, 13.934, 25.442], [1.742, 6.556, 25.442], [0.795, 10.655, 25.442], [-0.151, 14.753, 25.442], [3.635, 11.475, 25.442], [2.688, 15.573, 25.442], [6.474, 12.294, 25.442], [-1.098, 12.294, 25.442], [5.528, 9.835, 25.442], [2.688, 9.016, 25.442], [1.742, 13.114, 25.442], [0.795, 17.212, 25.442], [4.581, 13.934, 25.442], [-3.937, 11.474, 25.442], [-0.151, 8.196, 25.442]]}, "structure_relaxed_by_DFT": {"cell_angstrom": [[7.572, 6.558, 0.0], [-7.572, 6.558, 0.0], [0.0, 0.0, 30.942]], "elements": ["F", "F", "F", "F", "F", "F", "F", "F", "Y", "Y", "Y", "Y", "Y", "Y", "Y", "Y", "O", "O", "O", "O", "O", "O", "O", "O", "O", "O", "O", "O", "O", "O", "O", "O", "Y", "Y", "Y", "Y", "Y", "Y", "Y", "Y", "F", "F", "F", "F", "F", "F", "F", "F", "F", "F", "F", "F", "F", "F", "F", "F", "Y", "Y", "Y", "Y", "Y", "Y", "Y", "Y", "O", "O", "O", "O", "O", "O", "O", "O", "O", "O", "O", "O", "O", "O", "O", "O", "Y", "Y", "Y", "Y", "Y", "Y", "Y", "Y", "F", "F", "F", "F", "F", "F", "F", "F", "Pd", "Pd", "Pd", "Pd", "Pd", "Pd", "Pd", "Pd", "Cu", "Cu", "Cu", "Cu", "Cu", "Cu", "Cu", "Cu", "Pd", "Pd", "Pd", "Pd", "Pd", "Pd", "Pd", "Pd", "Cu", "Cu", "Cu", "Cu", "Cu", "Cu", "Cu", "Cu", "Pd", "Pd", "Pd", "Pd", "Pd", "Pd", "Pd", "Pd", "Cu", "Cu", "Cu", "Cu", "Cu", "Cu", "Cu", "Cu", "Pd", "Pd", "Pd", "Pd", "Pd", "Pd", "Pd", "Pd", "Cu", "Cu", "Cu", "Cu", "Cu", "Cu", "Cu", "Cu"], "positions_angstrom": [[-3.787, 6.556, 5.5], [-1.894, 9.835, 5.5], [-1.894, 3.278, 5.5], [-0.001, 6.556, 5.5], [1.892, 9.835, 5.5], [-0.001, 13.114, 5.5], [1.892, 3.278, 5.5], [3.785, 6.556, 5.5], [-1.894, 7.649, 6.562], [-0.0, 10.928, 6.562], [-0.0, 4.37, 6.562], [1.892, 7.649, 6.562], [-3.786, 4.37, 6.562], [-5.68, 7.649, 6.562], [3.786, 4.37, 6.562], [5.678, 7.649, 6.562], [-0.001, 8.742, 7.126], [-5.68, 5.464, 7.126], [1.892, 5.464, 7.126], [3.785, 8.742, 7.126], [-1.894, 5.464, 7.126], [-3.787, 8.742, 7.126], [5.678, 5.464, 7.126], [-0.001, 2.185, 7.126], [-1.893, 7.65, 8.813], [-0.0, 10.928, 8.813], [-0.0, 4.371, 8.813], [1.893, 7.65, 8.813], [-3.786, 4.371, 8.813], [-5.679, 7.65, 8.813], [3.786, 4.371, 8.813], [5.679, 7.65, 8.813], [-0.0, 8.743, 9.375], [-5.679, 5.464, 9.375], [1.893, 5.464, 9.375], [3.786, 8.743, 9.375], [-1.893, 5.464, 9.375], [-3.786, 8.743, 9.375], [5.679, 5.464, 9.375], [-0.0, 2.185, 9.375], [-3.786, 6.558, 10.426], [-1.893, 9.836, 10.426], [-1.893, 3.279, 10.426], [0.0, 6.558, 10.426], [1.893, 9.836, 10.426], [0.0, 0.0, 10.426], [1.893, 3.279, 10.426], [3.786, 6.558, 10.426], [-0.001, 8.742, 11.795], [-5.679, 5.464, 11.794], [1.893, 5.464, 11.795], [3.785, 8.743, 11.798], [-1.891, 5.465, 11.796], [-3.785, 8.742, 11.797], [5.679, 5.465, 11.796], [0.001, 2.186, 11.795], [-3.784, 6.561, 12.842], [-1.892, 9.834, 12.84], [-1.89, 3.281, 12.839], [-0.003, 6.554, 12.845], [1.894, 9.834, 12.836], [0.002, 13.114, 12.839], [1.894, 3.276, 12.839], [3.785, 6.559, 12.839], [-1.891, 7.649, 13.41], [0.001, 10.928, 13.402], [0.005, 4.37, 13.408], [1.886, 7.645, 13.406], [-3.784, 4.377, 13.402], [-5.679, 7.646, 13.406], [3.787, 4.374, 13.402], [5.682, 7.652, 13.405], [-3.785, 6.568, 15.102], [-1.892, 9.834, 15.09], [-1.889, 3.284, 15.089], [-0.01, 6.548, 15.11], [1.897, 9.832, 15.082], [0.002, 13.111, 15.097], [1.899, 3.269, 15.089], [3.785, 6.567, 15.092], [-1.892, 7.656, 15.67], [0.005, 10.923, 15.652], [0.006, 4.361, 15.664], [1.889, 7.65, 15.657], [-3.787, 4.373, 15.65], [-5.681, 7.648, 15.663], [3.786, 4.375, 15.65], [5.683, 7.655, 15.653], [0.016, 8.753, 16.668], [-5.674, 5.436, 16.685], [1.901, 5.442, 16.671], [3.797, 8.763, 16.673], [-1.932, 5.452, 16.729], [-3.769, 8.776, 16.718], [5.662, 5.463, 16.668], [0.009, 2.188, 16.678], [-2.511, 11.884, 19.062], [4.103, 9.429, 19.064], [1.256, 8.595, 19.104], [0.313, 12.72, 19.126], [-0.62, 16.795, 19.136], [3.156, 13.515, 19.124], [2.202, 17.63, 19.084], [6.005, 14.354, 19.154], [-0.615, 10.254, 19.154], [-1.583, 14.346, 19.172], [-4.406, 13.524, 19.146], [2.188, 11.064, 19.08], [1.268, 15.165, 19.108], [5.08, 11.899, 19.02], [4.095, 15.969, 19.04], [7.881, 12.703, 19.131], [-2.071, 9.834, 21.184], [-2.998, 13.922, 21.22], [1.733, 6.566, 21.206], [0.808, 10.664, 21.207], [-0.14, 14.754, 21.211], [3.646, 11.466, 21.149], [2.696, 15.592, 21.174], [6.452, 12.277, 21.186], [-1.11, 12.282, 21.183], [5.505, 9.808, 21.179], [2.694, 9.019, 21.167], [1.755, 13.118, 21.197], [0.805, 17.225, 21.191], [4.568, 13.928, 21.2], [-3.938, 11.487, 21.154], [-0.152, 8.208, 21.209], [-2.52, 11.884, 23.29], [4.106, 9.425, 23.29], [1.266, 8.606, 23.29], [0.32, 12.704, 23.29], [-0.627, 16.802, 23.29], [3.159, 13.524, 23.29], [2.213, 17.622, 23.29], [5.999, 14.343, 23.29], [-0.627, 10.245, 23.29], [-1.573, 14.343, 23.29], [-4.413, 13.524, 23.29], [2.213, 11.065, 23.29], [1.266, 15.163, 23.29], [5.052, 11.884, 23.29], [4.106, 15.983, 23.29], [7.892, 12.704, 23.29], [-2.047, 9.835, 25.387], [-2.993, 13.934, 25.387], [1.739, 6.556, 25.387], [0.793, 10.655, 25.387], [-0.154, 14.753, 25.387], [3.632, 11.474, 25.387], [2.686, 15.573, 25.387], [6.472, 12.294, 25.387], [-1.1, 12.294, 25.387], [5.525, 9.835, 25.387], [2.686, 9.015, 25.387], [1.739, 13.114, 25.387], [0.793, 17.212, 25.387], [4.579, 13.934, 25.387], [-3.94, 11.474, 25.387], [-0.154, 8.196, 25.387]]}, "run_times": ["search of a film's placings with PET-MAD (160 atoms): 91 s on 16 vCPUs (AMD EPYC).", "r²SCAN+rVV10 relaxation of a slab, 5 runs (64 to 160 atoms): 78 to 814 s each on 16 vCPUs (AMD EPYC, Intel Xeon).", "r²SCAN+rVV10 levels of a slab (160 atoms): 165 s on 16 vCPUs (AMD EPYC)."]}